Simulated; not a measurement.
{"formula": "Mn2PdO6", "space_group": "C2/m", "property": "magnetic ordering temperature, exchange couplings and magnons", "method": {"name": "r²SCAN+U+rVV10 (U = 1.7 eV on Mn) fit to collinear orders' energies, with a classical Monte Carlo", "program": "The DFT code and UppASD 6.0.2", "known_error": "On oxides and fluorides with a U it was mostly too low, and came within a quarter of the measured ordering temperature for 7 of 9 in our first test but only 1 of 11 in a second, where it gave 0.1 to 2 times the measured one, and it was far too high for a ferromagnetic iodide."}, "notes": ["The couplings are from the energies of collinear orders, with the relaxed crystal held. 32 runs were made, in cells of up to 27 atoms. The k-meshes have 96 to 288 points.", "The magnons are from linear spin-wave theory without anisotropy.", "The Curie–Weiss temperature is much rougher than an ordering temperature, and can have the wrong sign where couplings compete.", "A coupling's neighbours are the number of such pairs that an atom of its first site has, on average.", "With the same couplings, quantum spins S would have mean-field and Curie–Weiss temperatures (S + 1)/S times as large as these classical ones.", "With a U the couplings and magnons may still be too strong. Classical spins order too low, which can hide that in the temperature.", "The remaining notes are on the crystal's structure and ground state.", "In our tests on oxides, the gap in r²SCAN with a U missed measured ones by 0.5 eV on average, and was about as often too wide as too narrow.", "r²SCAN+U+rVV10 can choose the wrong magnetic order, or give one to a crystal that really has none."], "caution": "Some of these results are doubtful; see the notes after them.", "values": {"neel_temperature_K": 46, "mean_field_temperature_K": 102, "curie_weiss_temperature_K": 72, "model_keeps_the_order": true, "magnon_bandwidth_meV": 27, "fastest_magnon_speed_km_per_s": 2.7, "slowest_magnon_speed_km_per_s": 0.33, "mean_spins_with_what_they_induce_μB": {"Mn": 3.0}, "chief_couplings": [{"pair": "Mn–Mn", "distance_Å": 2.87, "neighbours": 2, "spins": "parallel", "J_meV": 6.95}, {"pair": "Mn–Mn", "distance_Å": 2.92, "neighbours": 2, "spins": "parallel", "J_meV": 5.12}, {"pair": "Mn–Mn", "distance_Å": 4.69, "neighbours": 2, "spins": "parallel", "J_meV": 0.02}, {"pair": "Mn–Mn", "distance_Å": 5.03, "neighbours": 2, "spins": "parallel", "J_meV": 0.36}, {"pair": "Mn–Mn", "distance_Å": 5.14, "neighbours": 1, "spins": "opposed", "J_meV": 0.35}, {"pair": "Mn–Mn", "distance_Å": 5.54, "neighbours": 2, "spins": "opposed", "J_meV": -0.16}, {"pair": "Mn–Mn", "distance_Å": 5.54, "neighbours": 2, "spins": "parallel", "J_meV": -0.14}, {"pair": "Mn–Mn", "distance_Å": 5.84, "neighbours": 2, "spins": "parallel", "J_meV": -1.38}, {"pair": "Mn–Mn", "distance_Å": 5.91, "neighbours": 2, "spins": "opposed", "J_meV": -2.2}, {"pair": "Mn–Mn", "distance_Å": 6.25, "neighbours": 4, "spins": "opposed", "J_meV": 0.12}, {"pair": "Mn–Mn", "distance_Å": 6.25, "neighbours": 4, "spins": "parallel", "J_meV": 0.1}, {"pair": "Mn–Mn", "distance_Å": 6.25, "neighbours": 2, "spins": "parallel", "J_meV": 0.09}]}, "structure": {"cell": {"a": 12.155, "b": 2.918, "c": 5.533, "beta": 98.15}, "sites": [["Mn", "4i", 0.331, 0, 0.6625], ["Pd", "2a", 0, 0, 0], ["O", "4i", 0.1646, 0, 0.1114], ["O", "4i", 0.1748, 0, 0.5642], ["O", "4i", 0.4887, 0, 0.7531]], "relaxed_in": "r²SCAN+U+rVV10 (U = 1.7 eV on Mn)", "starting_structure": "a calculated one from the Alexandria database"}, "ground_state": {"method": "r²SCAN+U+rVV10", "program": "dft", "energy_above_hull_meV_per_atom": 75, "magnetic_order": "antiferromagnetic"}, "notes_on_the_results": {"notes": ["They are fitted to E = −Σ J e·e over pairs of unit vectors, so a positive J favours parallel spins. There are 15 couplings, out to 7.5 Å, which take in those of longer bonds. Of the couplings, 3 are too small to tell from none, and taken as none. The fit misses the energies by 0.08 meV per spin, where those energies span 23 meV per spin.", "All of one atom's couplings add up to: Mn +26.3 meV. In such a sum each counts as positive where it favours this order. In the model, parallel spins lie 3.9 meV per spin above this order, with the structure held.", "In the model this order is stable against every small turn, so no spiral, canting or other order lies lower.", "In one direction its order has next to no stiffness, since its layers or chains are hardly coupled or since couplings cancel, and a lone layer or chain of such spins never quite orders. So the Monte Carlo's figure is only an estimate: the temperature at which the order spreads across the finite sample that was simulated, or across one of its layers. Whether and where the real crystal orders would depend on its anisotropy and on quantum fluctuations, which are left out."]}, "run_times": {"this_property": ["r²SCAN+U+rVV10 single point, 32 runs (spin-polarised): from 15 s (9 atoms, 288 k-points) to 7.5 min (27 atoms, 120 k-points) on 4 vCPUs (Intel Xeon), summing to 74 min.", "UppASD, classical Heisenberg Monte Carlo temperature scan with the model's ground state and spin waves (4 spins and 54 couplings per cell, supercells of some thousands of spins): 30 s on 16 vCPUs (AMD EPYC).", "Together these used 5.0 vCPU-hours."]}}